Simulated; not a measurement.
{"formula": "Ba4EuPt3O12", "space_group": "C2/m", "property": "relaxed structure and formation energy", "method": {"name": "r²SCAN", "program": "our DFT code", "known_error": "On oxides and halides in our tests, it missed measured formation enthalpies by 0.07 eV per atom and volumes by 1% on average. Its competing phases and elements may have used any of our builds. Put on one zero, their energies agreed within 0.13 meV per atom in nine of ten, but about one magnetic run in fifty ended in another state."}, "notes": ["A learned potential took the relaxation's first steps, and DFT finished it. No distortion of lower symmetry was looked for, except any that an order of spins or orbitals brings, so the crystal may be unstable against one.", "The values with spin–orbit coupling rest on a further run, with no atom moved and the spins started along c. All the others leave it out. In our tests on six compounds, our DFT code and VASP differed by 0.01 eV per atom on average in the coupling's effect on the formation energy.", "The hull is built from a list of measured and predicted phases of these elements, in the same method. Most of those were relaxed by a learned potential and then loosely by DFT, which in a few left the potential's cell as it was.", "In our tests the cohesive energies of 22 transition metals missed by 0.4 eV per atom on average, and a compound carries its elements' errors in proportion.", "The states at the Fermi level are averaged over about 0.1 eV.", "A label such as Ba1 counts that element's sites, in the structure's order.", "The formation energy is relative to bcc Ba, distorted bcc Eu (antiferromagnetic in r²SCAN), fcc Pt and O₂ molecules.", "Our list of phases has no other structure of this formula, so none was compared.", "r²SCAN can make the volume of a compound of divalent Eu 5% too small. It also binds trivalent Eu too weakly, by about 0.6 eV for each Eu atom beyond its usual error, in our test against measurement.", "r²SCAN can choose the wrong magnetic order in a metal."], "caution": "Some of these results are doubtful; see the notes after them.", "structure": {"cell": {"a": 10.256, "b": 5.861, "c": 11.094, "beta": 113.63}, "sites": [["Ba", "4i", 0.1321, 0, 0.376], ["Ba", "4i", 0.2717, 0, 0.8581], ["Eu", "2a", 0, 0, 0], ["Pt", "2d", 0, 0.5, 0.5], ["Pt", "4i", 0.4337, 0, 0.2334], ["O", "4i", 0.241, 0, 0.093], ["O", "4i", 0.3762, 0, 0.6041], ["O", "8j", 0.0015, 0.2593, 0.8543], ["O", "8j", 0.1113, 0.2775, 0.6463]], "relaxed_in": "r²SCAN", "before_relaxation": {"source": "a guess, made by putting other elements into another crystal's structure, and relaxing or resizing it with learned potentials", "space_group": "C2/m", "cell": {"a": 10.194, "b": 5.863, "c": 11.14, "beta": 113.62}, "sites": [["Ba", "4i", 0.1318, 0, 0.3751], ["Ba", "4i", 0.2719, 0, 0.8604], ["Eu", "2a", 0, 0, 0], ["Pt", "2d", 0, 0.5, 0.5], ["Pt", "4i", 0.4344, 0, 0.2351], ["O", "4i", 0.2407, 0, 0.0927], ["O", "4i", 0.3742, 0, 0.6024], ["O", "8j", 0.0024, 0.2595, 0.854], ["O", "8j", 0.1126, 0.2773, 0.6451]]}}, "values": {"formation_energy_eV_per_atom": -2.022, "energy_above_hull_meV_per_atom": 3, "cohesive_energy_eV_per_atom": 5.1, "band_gap_eV": 0.0, "states_at_fermi_level_per_eV_per_atom": 0.28, "unenhanced_sommerfeld_coefficient_mJ_per_K2_per_mol_of_atoms": 0.65, "density_g_per_cm3": 8.04, "volume_Å3_per_atom": 15.27, "magnetic_order": "ferromagnetic", "kind_of_order_is_decided_in_this_method": true, "net_moment_μB_per_formula_unit": 5.0, "formation_energy_with_spin_orbit_eV_per_atom": -2.045, "band_gap_with_spin_orbit_eV": 0.0, "states_at_fermi_level_with_spin_orbit_per_eV_per_atom": 0.31, "dimensions_of_bonding": 3, "is_polar": false, "nearest_neighbours_Å": {"Pt–O": 1.97, "Eu–O": 2.22, "Ba–O": 2.75}, "neighbours": {"Ba1": "11 O (9 at 2.76 to 3.03 and 2 at 3.49 Å) and 3 Pt (1 at 3.46 and 2 at 3.56 Å) [1 more O at 3.73 Å]", "Ba2": "12 O at 2.75 to 3.41 Å [distorted BaO₁₂ cuboctahedron]", "Eu": "6 O (4 at 2.22 and 2 at 2.26 Å) [EuO₆ octahedron, angles 86 to 94°]", "Pt1 and Pt2": "6 O at 1.97 to 2.06 Å [PtO₆ octahedron, angles 79 to 100°]", "O1": "1 Pt at 1.97 Å, 1 Eu at 2.26 Å and 3 Ba (1 at 2.75 and 2 at 2.99 Å)", "O2 and O4": "2 Pt at 2.03 to 2.06 Å (85° apart) and 4 Ba (3 at 2.76 to 3.03 and 1 at 3.39 to 3.49 Å)", "O3": "1 Pt at 1.97 Å, 1 Eu at 2.22 Å and 4 Ba at 2.76 to 3.41 Å"}, "shortest_distances_of_other_pairs_Å": {"Pt–Pt": 2.76, "Ba–Eu": 3.69, "Ba–Ba": 3.91}, "lowest_mixture_of_other_formulas": [{"formula": "BaPtO3", "space_group": "P6_3cm", "share_of_atoms": 0.5, "formation_energy_eV_per_atom": -1.738, "structure_is_by_analogy": true}, {"formula": "Ba2EuPtO6", "space_group": "Fm-3m", "share_of_atoms": 0.5, "formation_energy_eV_per_atom": -2.313, "structure_is_by_analogy": true}], "energy_above_that_mixture_meV_per_atom": 3}, "notes_on_the_results": {"notes": ["Through its 11 O, Ba1 shares faces with 7 Ba and 5 Pt, edges with 1 Eu and 1 Pt, and corners with 8 Ba and 3 Pt. Through its 12 O, Ba2 shares faces with 7 Ba, 3 Eu and 4 Pt, and corners with 8 Ba and 3 Pt. Through its 6 O, Eu shares faces with 6 Ba, edges with 2 Ba, and corners with 6 Pt. Through its 6 O, Pt1 shares faces with 6 Ba and 2 Pt, and corners with 6 Ba. Through its 6 O, Pt2 shares faces with 6 Ba and 1 Pt, an edge with 1 Ba, and corners with 3 Ba and 3 Eu.", "The relaxed crystal is itself among the listed phases, one built by analogy with a form of Ba₄NdIr₃O₁₂.", "Its Eu has a moment of about 6 μB, which marks it as trivalent, or nearly so. The real trivalent ion has no moment in its ground state, since its orbital moment, which is left out here, cancels its spin. r²SCAN also puts its one empty majority-spin 4f level at or just above the Fermi level, which closes any real gap or makes it far too narrow.", "Its Fermi level lies about 0.4 eV below a gap of about 2.1 eV, with 2 holes between them for every 20 atoms. r²SCAN puts europium's filled 4f states too high, which often closes a gap, and then makes its magnetic order unreliable. In that functional the crystal's electrons nearly fill whole bands, so the real one may well be a semiconductor."]}, "run_times": {"relaxation_and_ground_state": ["The learned potential PET-OMat, first guess at the structure, which DFT may not use (20 atoms): 10 s on 4 vCPUs (AMD EPYC).", "Our DFT code, r²SCAN single point (20 atoms, 32 k-points, spin-polarised): 27 s on 4 vCPUs (Intel Xeon).", "Our DFT code, r²SCAN single point, 19 runs (spin-polarised): from 9 s (20 atoms, 108 k-points, light settings) to 10 min (80 atoms, 144 k-points) on 16 vCPUs, summing to 26 min.", "Our DFT code, r²SCAN relaxation, 3 runs (spin-polarised): from 19 s (20 atoms, 147 k-points, 6 steps) to 6.9 min (80 atoms, 40 k-points, 5 steps) on 16 vCPUs, summing to 8.5 min.", "Our DFT code, r²SCAN single point with band energies, 3 runs (20 atoms, 576 k-points, spin-polarised): from 47 s (bands at 39 k-points) to 2.0 min (bands at 232 k-points) on 16 vCPUs, summing to 4.3 min.", "Our DFT code, r²SCAN single point with density of states (20 atoms, 64 k-points, 512-point k-mesh for the density of states, spin-polarised): 25 s on 16 vCPUs (AMD EPYC).", "Our DFT code, r²SCAN+SOC single point with density of states (20 atoms, 64 k-points, 512-point k-mesh for the density of states): 9.0 min on 16 vCPUs (AMD EPYC).", "Together these used 13 vCPU-hours."]}}